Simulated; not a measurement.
{"formula": "La4Ag2GaAl", "space_group": "R-3m", "property": "electric field gradients and quadrupole couplings", "method": {"name": "r²SCAN", "program": "dft", "known_error": "In our tests on 74 crystals, none a known magnet or with a U, 83 quadrupole couplings lay typically 10% from the measured ones, but small ones can be far off, and in four salts with nearly degenerate d orbitals Fe's Mössbauer splittings were mostly 1.6 to 3 times too large."}, "notes": ["The gradients are for atoms at rest. Vzz is the tensor's principal value of largest size. A coupling is the size of eQVzz/h, for the isotope's tabulated quadrupole moment Q (Stone, IAEA, INDC(NDS)-0833, 2021). A site's number counts its element's sites in the structure's order.", "The gradients are those of the magnetic state, whose order, uneven filling of the orbitals or slight distortion can give a site a gradient or an asymmetry that the structure's symmetry forbids. Where it makes a site's atoms differ, the largest is given. An NQR line leaves out the hyperfine field of that order, which would split it."], "caution": "Some of these results are doubtful; see the notes after them.", "values": {"sites": {"La1": {"Vzz_1e21_V_per_m2": 0.23, "asymmetry": 0.0, "isotope": "139La", "quadrupole_coupling_size_MHz": 1.12, "highest_NQR_line_MHz": 0.241}, "La2": {"Vzz_1e21_V_per_m2": -0.35, "asymmetry": 0.0, "isotope": "139La", "quadrupole_coupling_size_MHz": 1.75, "highest_NQR_line_MHz": 0.375}, "Ag": {"Vzz_1e21_V_per_m2": 0.38, "asymmetry": 0.0}, "Ga": {"Vzz_1e21_V_per_m2": 0.45, "asymmetry": 0.0, "isotope": "69Ga", "quadrupole_coupling_size_MHz": 1.84, "highest_NQR_line_MHz": 0.922}, "Al": {"Vzz_1e21_V_per_m2": -0.13, "asymmetry": 0.0, "Vzz_axis": "along c (towards a neighbouring La)", "isotope": "27Al", "quadrupole_coupling_size_MHz": 0.464, "highest_NQR_line_MHz": 0.139}}}, "structure": {"cell": {"a": 5.404, "c": 26.48}, "sites": [["La", "6c", 0, 0, 0.1221], ["La", "6c", 0, 0, 0.3725], ["Ag", "6c", 0, 0, 0.2438], ["Ga", "3a", 0, 0, 0], ["Al", "3b", 0, 0, 0.5]], "relaxed_in": "r²SCAN", "starting_structure": "a calculated one from the Alexandria database"}, "ground_state": {"method": "r²SCAN", "program": "dft", "energy_above_hull_meV_per_atom": 39, "magnetic_order": "ferromagnetic", "kind_of_order_is_decided_in_this_method": false}, "notes_on_the_results": {"notes": ["By Löwdin's projections, Al's p orbital along the axis of Vzz holds 0.83 electrons, and the two across it 0.82 each on average. These counts move charge from anions to cations, so they compare only between sites with like neighbours, and to about 0.03 electron. In our tests an imbalance of under 0.2 electron followed the gradient poorly.", "At La1, La2, Ag and Ga, a coarser mesh of k-points may change the gradient by up to a quarter, or by 0.04 × 10²¹ V/m² where it is small.", "The remaining notes are on the crystal's structure and ground state.", "The magnetic order is undecided, since the lowest states are too close to rank with confidence. DFT often gives a metal weak moments that the real one lacks, so this one's may not be real."]}, "run_times": {"this_property": ["r²SCAN single point with electric field gradients, 2 runs (8 atoms, spin-polarised): 40 s (864 k-points) and 63 s (2,048 k-points) on 16 vCPUs (AMD EPYC).", "r²SCAN single point (8 atoms, 500 k-points, spin-polarised): 28 s on 16 vCPUs (AMD EPYC).", "Together these used 35 vCPU-minutes."]}}